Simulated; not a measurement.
{"formula": "Cs2Li2HfPo4", "space_group": "C222", "property": "refractive index and optical absorption", "method": {"name": "r²SCAN+rVV10 by independent particles, moved to HSE06's gap, without excitons, local fields, phonons or spin–orbit coupling", "program": "dft", "known_error": "In our tests on 54 crystals with direct gaps over 1.2 eV, it missed the refractive index measured below the gap by 3% on average, while Abbe numbers were about a quarter too high, and absorption near the edge was often only half the measured."}, "notes": ["If p, d or f levels of Po form a band edge, spin–orbit coupling mixes them, which can brighten a weak or forbidden transition, though not one that parity forbids, and can shrink the spread between polarisations.", "The onsets share the error of HSE06's gap. We have no test against measurement on compounds of Po or At, and in our tests on 56 of Tl, Pb or Bi, HSE06 without spin–orbit coupling missed the measured gap by 0.5 eV on average, and was usually too wide.", "Coordinates of k are in the reciprocal axes of the conventional cell.", "The remaining notes are on the crystal's structure and ground state.", "Nearly all the compounds of Po from which the hull is built are copies of like elements' compounds, so a missing competing phase is likelier than usual.", "Without spin–orbit coupling, the gap in r²SCAN+rVV10 of a compound of Pb, Bi or Po can be far wider than the real one, as it is in PbTe and Bi₂Te₃.", "With spin–orbit coupling a gap in r²SCAN+rVV10 is usually too narrow, so it needn't be nearer the real one than the gap without."], "caution": "Some of these results are doubtful; see the notes after them.", "values": {"refractive_index_at_long_wavelengths": 2.35, "electronic_permittivity": 5.54, "refractive_index_at_589_nm": 2.6, "refractive_index_at_589_nm_by_polarisation": {"along a": 2.61, "along b": 2.62, "along c": 2.56}, "birefringence_at_long_wavelengths": 0.028, "birefringence_at_589_nm": 0.059, "abbe_number": null, "onset_of_direct_absorption_at_1_per_μm_eV": 2.7, "onset_above_band_gap_eV": 0.56, "onset_of_direct_absorption_at_10_per_μm_eV": 2.95, "direct_absorption_at_589_nm_per_μm": 0, "efficiency_of_an_ideal_solar_cell_0.5_μm_thick_by_direct_absorption_percent": 9.4}, "structure": {"cell": {"a": 6.831, "b": 15.133, "c": 6.82}, "sites": [["Cs", "4k", 0.25, 0.25, 0.2599], ["Li", "2a", 0, 0, 0], ["Li", "2c", 0.5, 0, 0.5], ["Hf", "2b", 0, 0.5, 0], ["Po", "8l", 0.241, 0.3962, 0.7604]], "relaxed_in": "r²SCAN+rVV10", "starting_structure": "a guess, made by putting other elements into another crystal's structure, with its cell estimated from like compounds, by learned potentials and a fit to DFT's volumes"}, "ground_state": {"method": "r²SCAN+rVV10", "program": "dft", "energy_above_hull_meV_per_atom": 0, "magnetic_order": "none"}, "notes_on_the_results": {"notes": ["Every transition is moved up by 0.37 eV, which makes the least direct gap 2.32 eV, as in HSE06. The band gap in HSE06 is 2.14 eV, and without phonons nothing is absorbed between the two.", "The transition across r²SCAN+rVV10's least direct gap, at the zone-boundary point k = (0, 0, 0.5), is weak: its Kane energy 2|p|²/m is 0.33 eV, as a mean over polarisations (0.98 along a, 0.00 along b and 0.00 along c). The first transition at that point whose mean Kane energy is 1 eV or more lies 1.27 eV higher.", "Direct absorption that is under 1 per μm, but can still matter in a thick piece, begins at the least direct gap of 2.32 eV.", "Some polarisation reaches 1 per μm at 2.39 eV, and at 2.84 eV all of them do, a spread of 0.45 eV. By axis, it is first reached at 2.39 eV along a, 2.84 eV along b and 2.81 eV along c.", "Up to 9 eV, the mean ε₂, smoothed by 0.1 eV, has peaks of 8.6 at 3.6 eV and 7.8 at 6.3 eV.", "The mean index rises by 0.2730 from 656 to 486 nm, for an Abbe number of 5.9, which doesn't count, since the crystal absorbs at or near those wavelengths.", "Sunlight (AM1.5G) offers 11.7 mA/cm² above the band gap of 2.14 eV, of which a film 500 nm thick on a mirror, with no reflection at its front, absorbs 5.6 by direct transitions. With only the radiative loss of a perfect absorber with that gap, a film's efficiency would be 9.4%.", "Spin–orbit coupling, which is left out, narrows the least direct gap by 0.21 eV, and may move the onsets by as much."]}, "run_times": {"this_property": ["HSE06 single point with band energies (9 atoms, 36 k-points, bands at 5 k-points): 36 s on 16 vCPUs (Intel Xeon).", "r²SCAN+rVV10 single point with independent-particle optics, 2 runs (9 atoms, 48 k-points): 63 s (1 k-point for the optics, 25 empty bands) and 11 min (65 empty bands, k·p interpolation between the k-points) on 4 vCPUs (Intel Xeon).", "Together these used 57 vCPU-minutes."]}}